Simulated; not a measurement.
{"formula": "K3AuSn4", "space_group": "Pmmn", "property": "refractive index and optical absorption", "method": {"name": "r²SCAN by independent particles, moved to HSE06's gap, without excitons, local fields, phonons or spin–orbit coupling", "program": "dft", "known_error": "In our tests on 54 crystals with direct gaps over 1.2 eV, it missed the refractive index measured below the gap by 3% on average, while Abbe numbers were about a quarter too high, and absorption near the edge was often only half the measured."}, "notes": ["If p, d or f levels of Au form a band edge, spin–orbit coupling mixes them, which can shrink the spread between polarisations.", "Coordinates of k are in the reciprocal axes of the conventional cell.", "The remaining notes are on the crystal's structure and ground state.", "In an intermetallic compound, boride, carbide or silicide of a transition metal, the gap in r²SCAN can be too wide as well as too narrow."], "caution": "Some of these results are doubtful; see the notes after them.", "values": {"refractive_index_at_long_wavelengths": 3.65, "electronic_permittivity": 13.3, "refractive_index_at_589_nm": 3.23, "refractive_index_at_589_nm_by_polarisation": {"along a": 3.34, "along b": 3.62, "along c": 2.92}, "birefringence_at_long_wavelengths": 1.245, "birefringence_at_589_nm": 0.7, "abbe_number": null, "onset_of_direct_absorption_at_1_per_μm_eV": 0.89, "onset_above_band_gap_eV": 0.1, "onset_of_direct_absorption_at_10_per_μm_eV": 1.23, "direct_absorption_at_589_nm_per_μm": 26, "efficiency_of_an_ideal_solar_cell_0.5_μm_thick_by_direct_absorption_percent": 24.2}, "structure": {"origin_choice": 2, "cell": {"a": 6.995, "b": 12.625, "c": 6.582}, "sites": [["K", "2a", 0.25, 0.25, 0.0616], ["K", "4e", 0.25, 0.005, 0.6698], ["Au", "2b", 0.25, 0.75, 0.8142], ["Sn", "4e", 0.25, 0.6268, 0.1665], ["Sn", "4f", 0.5257, 0.25, 0.5391]], "relaxed_in": "r²SCAN", "starting_structure": "a calculated one from the Materials Project"}, "ground_state": {"method": "r²SCAN", "program": "dft", "energy_above_hull_meV_per_atom": 0, "magnetic_order": "none"}, "notes_on_the_results": {"notes": ["Every transition is moved up by 0.13 eV, which makes the least direct gap 0.88 eV, as in HSE06. The band gap in HSE06 is 0.79 eV, and without phonons nothing is absorbed between the two.", "The transition across r²SCAN's least direct gap, at the zone-boundary point k = (0.5, 0.5, 0), is allowed: its Kane energy 2|p|²/m is 1.17 eV, as a mean over polarisations (3.5 along a, 0.00 along b and 0.00 along c). Several states lie at each end, and the Kane energy is summed over those at one end.", "Some polarisation reaches 1 per μm at 0.88 eV, and at 1.22 eV all of them do, a spread of 0.34 eV. By axis, it is first reached at 0.88 eV along a, 1.22 eV along b and 0.97 eV along c.", "Up to 8 eV, the mean ε₂, smoothed, has peaks of 16 at 1.6 eV and 17 at 2.9 eV.", "Light of 589 nm lies above the direct gap, so the index there is the real part of a complex one, which we haven't tested and which can change fast with the wavelength. The mean index rises by 0.5663 from 656 to 486 nm, for an Abbe number of 4.0, which doesn't count, since the crystal absorbs at or near those wavelengths.", "Sunlight (AM1.5G) offers 55.1 mA/cm² above the band gap of 0.79 eV, of which a film 500 nm thick on a mirror, with no reflection at its front, absorbs 51.9 by direct transitions. With only the radiative loss of a perfect absorber with that gap, a film's efficiency would be 24.2%.", "The onsets share the error of HSE06's gap. In our tests on 27 semiconductors to which it gave under 1 eV, HSE06 missed the measured gap by 0.2 eV on average."]}, "run_times": {"this_property": ["HSE06 single point (16 atoms, 32 k-points): 39 s on 32 vCPUs (AMD EPYC).", "r²SCAN single point with independent-particle optics, 2 runs (16 atoms, 72 k-points): 47 s (1 k-point for the optics, 28 empty bands) and 37 min (99 empty bands) on 4 vCPUs (AMD EPYC).", "Together these used 2.9 vCPU-hours."]}}